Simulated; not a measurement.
{"formula": "KH3Se2O6", "space_group": "Pbcn", "property": "relaxed structure and ground state", "method": {"name": "SCAN", "program": "VASP 6.6.1", "in_general": "The crystal is relaxed with density functional theory in VASP, a plane-wave PAW code, using SCAN, a meta-GGA functional, with spin. DFT starts from a learned potential's guess (PET-MAD or PET-OMat) where that lies near the starting structure, and from the starting structure too where the guess goes far. A few collinear magnetic orders are tried wherever a moment survives, and the relaxation keeps the starting symmetry unless such an order lowers it. All this is at 0 K, for perfectly ordered crystals, without zero-point energy, spin–orbit coupling, a Hubbard U or long-range dispersion forces. VASP gives the energies, forces and stresses, and our own optimiser moves the atoms and the cell, with the stress corrected for the finite cutoff.", "caveats": ["In the real crystal, the H of each of the shortest hydrogen bonds lies in one of two places at random. Here it lies midway between them."]}, "structure": {"cell": {"a": 16.023, "b": 6.171, "c": 6.312}, "sites": [["K", "4c", 0, 0.1863, 0.25], ["H", "4c", 0, 0.6211, 0.25], ["H", "8d", 0.1727, 0.0645, 0.5357], ["Se", "8d", 0.1496, 0.3141, 0.7982], ["O", "8d", 0.064, 0.3894, 0.648], ["O", "8d", 0.1102, 0.1053, 0.9335], ["O", "8d", 0.2082, 0.1844, 0.5985]], "relaxed_in": "SCAN", "starting_structure": "a calculated one from the Materials Project", "before_relaxation": {"space_group": "Pbcn", "cell": {"a": 16.252, "b": 6.403, "c": 6.478}, "sites": [["K", "4c", 0, 0.1886, 0.25], ["H", "4c", 0, 0.6233, 0.25], ["H", "8d", 0.172, 0.0585, 0.531], ["Se", "8d", 0.1502, 0.308, 0.7908], ["O", "8d", 0.0634, 0.3866, 0.6491], ["O", "8d", 0.1112, 0.1091, 0.9328], ["O", "8d", 0.2069, 0.1785, 0.5914]]}}, "values": {"volume_Å3_per_atom": 13.0, "density_g_per_cm3": 3.15, "formation_energy_eV_per_atom": -1.131, "band_gap_eV": 5.06, "least_direct_gap_eV": 5.06, "magnetic_order": "none"}, "notes_on_the_results": {"notes": ["Relaxed KH₃Se₂O₆: space group Pbcn, 48 atoms in the primitive cell, 13.00 Å³ per atom, 3.15 g/cm³", "Neighbours: K has 8 O at 2.71 to 2.99 Å. H1 has 2 O at 1.21 Å (174° apart). H2 has 1 O at 1.01 Å, and faces 1 O at 1.59 Å (O–H···O 174°). Se has 3 O (1 at 1.67, 1 at 1.73 and 1 at 1.76 Å) [SeO₃ trigonal pyramid]. O1 has 1 H at 1.21 Å, 1 Se at 1.73 Å and 2 K at 2.88 and 2.99 Å. O2 has 1 H at 1.59 Å on another atom, 1 Se at 1.67 Å and 2 K at 2.71 and 2.77 Å. O3 has 1 H at 1.01 Å and 1 Se at 1.76 Å. The shortest K–K distance is 3.90 Å.", "The strongest bonds, judged by their lengths, form layers, and the shortest contact between those is Se–O at 2.96 Å.", "Formation energy: −1.131 eV per atom, from bcc K (space group Im-3m), H₂ molecules, trigonal Se (space group P3_121) and O₂ molecules.", "Magnetism: no moments survive from a start with parallel spins.", "Band gap (SCAN): 5.06 eV, direct, at Γ."]}, "run_times": {"this_calculation": ["The learned potential PET-MAD, first guess at the structure, which DFT may not use (48 atoms): 16 s on 4 vCPUs (AMD EPYC).", "VASP, SCAN single point (48 atoms, 8 k-points, spin-polarised, light settings): 15 min on 4 vCPUs (AMD EPYC).", "The learned potential PET-OMat, finite-difference Hessian to precondition DFT's relaxation, 2 runs (48 atoms): 12 to 13 s each on 4 vCPUs (AMD EPYC).", "VASP, SCAN relaxation, 2 runs (48 atoms): 31 min (8 k-points, 10 steps) and 49 min (32 k-points, 9 steps) on 16 vCPUs.", "VASP, SCAN single point with band energies (48 atoms, 18 k-points, bands at 40 k-points): 22 min on 16 vCPUs (Intel Xeon).", "Together these used 28 vCPU-hours."]}}